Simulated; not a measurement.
{"formula": "MgS", "space_group": "F-43m", "property": "lattice thermal conductivity", "of": {"temperature_K": 300}, "method": {"name": "the phonons' Boltzmann equation with three-phonon, four-phonon and isotope scattering, and wave-like tunnelling between branches, on forces from r²SCAN", "program": "The DFT code, phono3py 4.13 and FourPhonon 1.3, with our own scripts for the force constants", "known_error": "In our test of r²SCAN near 300 K on 44 crystals that are bonded in three dimensions, it lay typically 13% above single crystals' measured values and 50% above polycrystals', and one in ten was off by a factor of 2."}, "notes": ["The conductivity is a mean over directions, for the perfect lattice as it is at 0 K, whether or not that survives to this temperature.", "The force constants were fitted to the forces in 76 randomly displaced supercells, with Born charges found by perturbation theory with r²SCAN.", "The strongest bonds set the cubic forces' share, which says little of a loosely held atom.", "The carriers' medians are weighted by the heat that each mode carries, and that of the free path needn't be the product of the other two. These medians follow whichever modes still carry the heat, so more scattering can raise them.", "Branches are counted from the lowest at each wavevector.", "The phonons' mesh has 9,261 wavevectors, and a listed mode's share of the heat is that of all its equivalent wavevectors together. The modes nearest Γ also stand for the longer waves that the mesh misses, so their shares, and those of the lowest frequencies, depend on the mesh.", "The grains' walls are taken to scatter every phonon.", "Wavevectors q are in the reciprocal axes of the conventional cell.", "The remaining notes are on the crystal's structure and ground state.", "The gap in r²SCAN is typically 20 to 30% too narrow, by our tests."], "values": {"conductivity_W_per_m_K": 43, "isotopically_pure_conductivity_W_per_m_K": 46, "conductivity_in_100_nm_grains_W_per_m_K": 22, "lattice_thermal_diffusivity_mm2_per_s": 27, "isochoric_heat_capacity_MJ_per_m3_K": 1.6, "heat_carriers": {"median_free_path_nm": 65, "median_speed_km_per_s": 3.6, "median_lifetime_ps": 16, "percent_of_heat_capacity_that_carries_half_the_heat": 5.8}, "frequency_below_which_heat_is_carried_cm-1": {"50%": 99, "90%": 174}, "percent_of_heat_by_frequency_cm-1": {"0 to 25": 5, "25 to 50": 17, "50 to 75": 14, "75 to 100": 14, "100 to 125": 19, "125 to 150": 14, "150 to 175": 7, "175 to 200": 3, "200 to 225": 2, "225 to 250": 2, "over 250": 4}, "percent_of_heat_by_branch": {"1": 27, "2": 38, "3": 32, "4": 0, "5": 0, "6": 2}, "modes_that_carry_the_most_heat": [{"branch": 3, "at": "q = (1/21, 1/21, 1/21)", "equivalent_wavevectors": 8, "frequency_cm-1": 35, "speed_km_per_s": 7.2, "lifetime_ps": 280, "percent_of_heat": 4.9}, {"branch": 3, "at": "q = (2/21, 0, 0)", "equivalent_wavevectors": 6, "frequency_cm-1": 34, "speed_km_per_s": 6.1, "lifetime_ps": 290, "percent_of_heat": 2.6}, {"branch": 3, "at": "q = (2/21, 2/21, 0)", "equivalent_wavevectors": 12, "frequency_cm-1": 52, "speed_km_per_s": 6.5, "lifetime_ps": 140, "percent_of_heat": 2.3}, {"branch": 3, "at": "q = (1/7, 1/21, 1/21)", "equivalent_wavevectors": 24, "frequency_cm-1": 61, "speed_km_per_s": 6.7, "lifetime_ps": 71, "percent_of_heat": 2.2}, {"branch": 2, "at": "q = (1/7, 1/21, 1/21)", "equivalent_wavevectors": 24, "frequency_cm-1": 32, "speed_km_per_s": 3.5, "lifetime_ps": 180, "percent_of_heat": 1.5}, {"branch": 2, "at": "q = (2/21, 0, 0)", "equivalent_wavevectors": 6, "frequency_cm-1": 20, "speed_km_per_s": 3.6, "lifetime_ps": 460, "percent_of_heat": 1.4}, {"branch": 1, "at": "q = (2/21, 0, 0)", "equivalent_wavevectors": 6, "frequency_cm-1": 20, "speed_km_per_s": 3.6, "lifetime_ps": 460, "percent_of_heat": 1.4}, {"branch": 1, "at": "q = (1/7, 1/21, 1/21)", "equivalent_wavevectors": 24, "frequency_cm-1": 31, "speed_km_per_s": 3.6, "lifetime_ps": 110, "percent_of_heat": 1.1}], "heat_capacity_weighted_anharmonic_linewidth_percent_of_frequency": 0.63, "cubic_forces_at_classical_thermal_displacements_percent_of_harmonic": 21, "four_phonon_percent_of_heat_carrying_phonons_scattering": 12, "tunnelling_percent_of_conductivity": 0}, "structure": {"cell": {"a": 5.663}, "sites": [["Mg", "4a", 0, 0, 0], ["S", "4c", 0.25, 0.25, 0.25]], "relaxed_in": "r²SCAN", "starting_structure": "a calculated one from the Open Quantum Materials Database"}, "ground_state": {"method": "r²SCAN", "program": "dft", "energy_above_hull_meV_per_atom": 31, "magnetic_order": "none"}, "notes_on_the_results": {"notes": ["The conductivity would be 16% higher without four-phonon scattering, and 9% lower in the relaxation-time approximation.", "Our own correction for the longest sound waves, which phono3py's mesh samples poorly, gives 6% of the conductivity.", "A separate calculation of its harmonic spectrum, by frozen waves, found no imaginary mode at its own wavevectors.", "The remaining notes are on the crystal's structure and ground state.", "The crystal lies 31 meV per atom above another structure of this formula, a measured one (COD 9008672) in space group Fm-3m."]}, "run_times": {"this_property": ["Drawing of randomly displaced supercells: 1 s on 4 vCPUs (AMD EPYC).", "r²SCAN single point, 74 runs: from 5 s (20 atoms, 12 k-points) to 17 s (32 atoms, 12 k-points) on 4 vCPUs (AMD EPYC), summing to 13 min.", "r²SCAN single point, 6 runs: from 7 s (28 atoms, 18 k-points) to 12 s (30 atoms, 32 k-points) on 16 vCPUs (AMD EPYC), summing to 57 s.", "r²SCAN DFPT permittivity and Born charges with their ground state (2 atoms, 6×6×6 k-mesh, 6×6×6 k-mesh for the density and further k-points of its own for the field's response): 6 s on 4 vCPUs (Intel Xeon Platinum 8488C).", "phono3py and FourPhonon, phonon Boltzmann transport with three-phonon scattering and randomly sampled four-phonon processes, after a fit of force constants to given forces (2 atoms, 9,261 three-phonon q-points): 4.5 min on 16 vCPUs (AMD EPYC).", "Together these used 2.3 vCPU-hours."]}}